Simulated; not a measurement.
{"formula": "Si2ON2", "space_group": "Cmc2_1", "property": "a dopant's or impurity's charge states, levels and formation energy", "of": {"defect": "Sn on Si's site"}, "series": ["Guests on Si's site in Si2ON2 (Cmc2_1)", "Sn on Si's site in different crystals"], "results": {"r²SCAN": {"method": {"name": "r²SCAN supercell at one k-point, searched from several starting structures in PBEsol, corrected for its size, and set against HSE06's band edges, with the energies of the states that are stable or nearly so from a larger supercell of 160 atoms", "program": "VASP 6.6.1 for the supercells and the alignment of the band edges, and our DFT code for the host's permittivities, gap in HSE06 and competing phases, with our own scripts for the search, the relaxations and the size correction", "known_error": "As it's run here, against 16 measured levels of s and p elements on a site (12 in Si or Ge), this method was 0.09 eV off on average, or 7% of the gap (34% at worst), where guessing mid-gap is 31% off. That passed our mark. It gave no value for 2 more. The tests of the method as it's run here weren't blind: the calculation, and our rules for which values count, were refined after results on those cases had been seen, though nothing was fitted to them. Formation energies were checked only for 8 interstitial 3d metals in Si, and were 0.43 eV (16%) from measured ones on average, and mostly too low.", "formation_energies": "They are VASP's, all lowered by 0.10 eV, which is our DFT code's difference from it on single points at a charge of 0, each with its own elements. That is because VASP's PAW files here are lighter."}, "values": {"host_band_gap_in_HSE06_eV": 6.62, "stable_charges": [0, -2], "transition_levels": [{"charges": "0/-2", "above_valence_band_eV": 4.74, "below_conduction_band_eV": 1.87}], "formation_energy_with_fermi_level_at_valence_band_top_eV": {"0": 2.96, "-1": 7.99, "-2": 12.45, "-3": 19.18, "-4": 25.87}, "formation_energy_with_fermi_level_in_mid_gap_eV": 2.96, "growth_for_these_energies": {"favours_the_defect": "most", "chemical_potentials_from_elements_at_0_K_eV": {"Sn": 0.0, "Si": -1.69}, "in_equilibrium_with": ["N₂ gas at 1000 K and 1 bar", "elemental Sn", "solid SiO₂ from the Materials Project"]}, "capture_of_a_carrier": {"charge_before": -2, "captures": "hole", "zero_phonon_line_eV": 4.47, "relaxation_energy_eV": 1.88, "mean_phonon_energy_meV": 47, "huang_rhys_factor": 40.3, "classical_barrier_to_nonradiative_capture_eV": 0.89, "emission_peak_if_radiative_eV": 2.58, "emission_width_at_300_K_eV": 0.82}}, "bader_charges": {"method": "Bader's partition of r²SCAN's density in our DFT code, on VASP's structures and spins, in units of e. They are usually much smaller than formal charges.", "by_the_cell's_charge": {"0": {"guest": 2.31, "atom_that_it_replaces": 3.26, "nearest_neighbours": [{"element": "O", "count": 1, "mean_charge": -1.49, "in_the_perfect_crystal": -1.7}, {"element": "N", "count": 3, "mean_charge": -2.17, "in_the_perfect_crystal": -2.41}]}, "−2": {"guest": 1.42, "atom_that_it_replaces": 3.26, "nearest_neighbours": [{"element": "O", "count": 1, "mean_charge": -1.63, "in_the_perfect_crystal": -1.7}, {"element": "N", "count": 3, "mean_charge": -2.24, "in_the_perfect_crystal": -2.41}]}}}, "second_code": {"method": "Our DFT code repeated the stable states in r²SCAN as single points on VASP's structures and spins, with its own PAW files and its own energies of the elements. It then searched each for a lower electronic state, with the spin free and the atoms held. The structures, the band edges, any change in a larger supercell and any hydrogen-like estimate are taken from the first calculation, so those aren't checked. For a localised carrier only the closed shell at its structure was repeated, since its energy is taken from that.", "levels_above_valence_band": {"(0/−2)": {"VASP_eV": 4.74, "dft_eV": 4.76, "difference_as_percent_of_the_gap": 0.2}}, "formation_energy_from_the_elements_in_mid_gap": {"VASP_eV": 4.75, "dft_eV": 4.65, "difference_as_percent": -2.1}, "search_by_charge": {"0": "It found no state more than 0.05 eV lower.", "−2": "It found no state more than 0.05 eV lower."}}, "g0w0": {"method": "Our DFT code ran G₀W₀ from r²SCAN, without spin–orbit coupling, on the host's own cell, with a k-mesh of 3×3×3, and on the defect's closed shells, with the supercell's 80 sites and one k-point. A closed shell's quasiparticle gives the level with the atoms held, and our own code corrects that for the cell's size, taking its charge as a point. VASP's energy of the relaxation that follows is added where an electron leaves, and subtracted where one arrives. A level that takes several electrons at once is the mean of its steps. These levels weren't converged in the cell's size or checked against measurements, and a d or f level can depend strongly on the functional from which G₀W₀ starts.", "host's_gap_eV": 7.62, "levels": {"(0/−2)": {"r²SCAN's_level_as_percent_of_HSE06's_gap": 72, "G₀W₀'s_level_above_its_valence_band_eV": 5.28, "as_percent_of_its_gap": 69, "steps": [{"from_charge": 0, "to_charge": -1, "G₀W₀'s_level_with_the_atoms_held_eV": 7.15, "r²SCAN's_relaxation_energy_eV": 1.55, "change_in_a_larger_supercell_eV": 0.06}, {"from_charge": -2, "to_charge": -1, "G₀W₀'s_level_with_the_atoms_held_eV": 3.04, "r²SCAN's_relaxation_energy_eV": 1.88, "change_in_a_larger_supercell_eV": -0.01}]}}}}, "HSE06": {"method": {"name": "HSE06 supercell at one k-point, with the atoms relaxed from where r²SCAN left them after a search in PBEsol, and corrected for its size, with r²SCAN's changes of energy in a larger supercell of 160 atoms", "program": "Our DFT code, after the semilocal runs in VASP 6.6.1, with our own scripts for the search, the relaxations and the size correction", "known_error": "As it's run here, against 18 measured levels of s and p elements on a site (13 in Si or Ge), this method was 0.08 eV off on average, or 9% of the gap (36% at worst), and mostly too high, where guessing mid-gap is 32% off. That passed our mark. The tests of the method as it's run here weren't blind: the calculation, and our rules for which values count, were refined after results on those cases had been seen, though nothing was fitted to them."}, "values": {"stable_charges": null, "transition_levels": null}}, "DD-RSH-CAM": {"method": {"name": "DD-RSH-CAM supercell at one k-point, with the atoms relaxed from where r²SCAN left them after a search in PBEsol, and corrected for its size, with r²SCAN's changes of energy in a larger supercell of 160 atoms", "program": "Our DFT code, after the semilocal runs in VASP 6.6.1, with our own scripts for the search, the relaxations and the size correction", "known_error": "As it's run here, against 16 measured levels of s and p elements on a site (13 in Si or Ge), this method was 0.10 eV off on average, or 10% of the gap (42% at worst), and mostly too high, where guessing mid-gap is 31% off. That passed our mark. It gave no value for 2 more. The tests of the method as it's run here weren't blind: the calculation, and our rules for which values count, were refined after results on those cases had been seen, though nothing was fitted to them."}, "values": {"host_band_gap_eV": 8.13, "stable_charges": null, "transition_levels": [{"charges": "+1/0", "above_valence_band_eV": null, "below_conduction_band_eV": null}, {"charges": "0/-2", "above_valence_band_eV": 5.88, "below_conduction_band_eV": 2.24}, {"charges": "-2/-4", "above_valence_band_eV": 7.86, "below_conduction_band_eV": 0.27}]}}}, "formation_energy_from_the_elements_in_mid_gap": {"about": "The guest comes from its element at 0 K, and any atom that it replaces returns to its own, so no compound limits their chemical potentials. The Fermi level is in the middle of HSE06's gap, and each method has its own lowest charge there. The elements have r²SCAN's structures and magnetic orders in each method, but for weak moments and moves worth under 0.05 eV, and any change that r²SCAN found in a larger supercell is added in each. Unless it's noted otherwise, the r²SCAN and rev-vdW-DF2 values are VASP's, shifted by our DFT code's difference from it on single points in r²SCAN. The HSE06 value comes from the same code and supercells as its levels, with no dispersion forces. The rev-vdW-DF2 value comes from single points in VASP on r²SCAN's structures and spins, at each charge within 0.5 eV of the lowest in r²SCAN. HSE06's and rev-vdW-DF2's formation energies haven't been checked against measurements.", "r²SCAN": {"program": "VASP, shifted towards our DFT code", "charge": 0, "energy_eV": 4.65}, "HSE06": {"no_value": "It isn't settled in this method."}, "rev-vdW-DF2": {"program": "VASP, shifted towards our DFT code", "charge": 0, "energy_eV": 4.46}, "agreement": {"on_the_sign": "they agree", "spread_eV": 0.19, "spread_as_percent_of_the_mean_size": 4}}, "explaining_quantities": {"about": "These are for the first supercell, and the charges that came out stable, except those whose energy is only an estimate. Each functional relaxes from the last one's structure, and stops once it's predicted to gain under 8 meV more (16 in r²SCAN, after its first step), so distances may be a few hundredths of an Å off its own minimum, or still the last one's. One k-point can split bonds that should be equal, by as much as 6% for a soft centre in a narrow gap, and so a splitting of that size doesn't show a real distortion. A guest's move off its site may be false too. Orbitals are Kohn–Sham ones at the supercell's one k-point, which misses the band edges, and count from that functional's own valence-band top with no correction for the cell's charge, so they aren't transition levels. The nearest atoms needn't all be bonded.", "host_band_edges_on_r²SCAN's_structure_with_the_mean_potentials_aligned": {"r²SCAN": {"valence_band_top_eV": 0.0, "conduction_band_bottom_eV": 5.63}, "HSE06": {"valence_band_top_eV": -0.72, "conduction_band_bottom_eV": 5.9}}, "host_static_permittivity_in_r²SCAN_principal_values": [5.4, 6.1, 6.5], "r²SCAN": {"moments_and_shares": "within VASP's atomic spheres", "nearest_atoms_of_the_replaced_atom_Å": {"O": [1.62], "N": [1.72, 1.72, 1.73]}, "by_charge": {"+1": {"is_settled": false, "nearest_atoms_Å": {"O": [1.95], "N": [1.96, 1.97, 1.98]}, "guest_off_its_site_Å": 0.14, "largest_move_of_a_host_atom_Å": 0.54, "percent_of_the_trapped_carrier_on_the_guest": 3}, "0": {"no_atom_moved_in_this_functional": true, "nearest_atoms_Å": {"O": [1.91], "N": [1.97, 1.98, 2.0]}, "guest_off_its_site_Å": 0.16, "largest_move_of_a_host_atom_Å": 0.53, "the_cell's_moment_μB": 0, "highest_filled_orbital": {"eV": -0.14, "percent_on_the_guest": 0}, "lowest_empty_orbital": {"eV": 4.96, "percent_on_the_guest": 37}}, "-2": {"nearest_atoms_Å": {"N": [2.07, 2.09, 2.14], "O": [2.31], "Si": [2.54]}, "guest_off_its_site_Å": 0.6, "largest_move_of_a_host_atom_Å": 1.53, "the_cell's_moment_μB": 0, "highest_filled_orbital": {"eV": 1.65, "percent_on_the_guest": 28}, "lowest_empty_orbital": {"eV": 5.28}}}}, "HSE06": {"moments_and_shares": "Hirshfeld's and Voronoi's, in our DFT code", "nearest_atoms_of_the_replaced_atom_Å": {"O": [1.62], "N": [1.72, 1.72, 1.73]}, "by_charge": {"0": {"is_settled": false, "nearest_atoms_Å": {"O": [1.91], "N": [1.95, 1.96, 1.97]}, "guest_off_its_site_Å": 0.13, "largest_move_of_a_host_atom_Å": 0.49, "the_cell's_moment_μB": 0, "highest_filled_orbital": {"eV": -0.17, "percent_on_the_guest": 0}, "lowest_empty_orbital": {"eV": 6.18, "percent_on_the_guest": 27}}, "-2": {"is_settled": false, "nearest_atoms_Å": {"N": [2.06, 2.09, 2.12], "O": [2.3], "Si": [2.53]}, "guest_off_its_site_Å": 0.58, "largest_move_of_a_host_atom_Å": 1.52, "the_cell's_moment_μB": 0, "highest_filled_orbital": {"eV": 1.79, "percent_on_the_guest": 25}, "lowest_empty_orbital": {"eV": 6.25, "percent_on_the_guest": 28}}}}, "DD-RSH-CAM": {"moments_and_shares": "Hirshfeld's and Voronoi's, in our DFT code", "nearest_atoms_of_the_replaced_atom_Å": {"O": [1.61], "N": [1.72, 1.72, 1.73]}, "by_charge": {"+1": {"is_settled": false, "nearest_atoms_Å": {"O": [1.92], "N": [1.95, 1.95, 1.97]}, "guest_off_its_site_Å": 0.15, "largest_move_of_a_host_atom_Å": 0.54, "the_cell's_moment_μB": 1, "moment_on_the_guest_μB": 0.0, "highest_filled_orbital": {"eV": -0.13, "percent_on_the_guest": 0}, "lowest_empty_orbital": {"eV": 3.2, "percent_on_the_guest": 1}}, "0": {"is_settled": false, "nearest_atoms_Å": {"O": [1.89], "N": [1.95, 1.96, 1.97]}, "guest_off_its_site_Å": 0.12, "largest_move_of_a_host_atom_Å": 0.48, "the_cell's_moment_μB": 0, "highest_filled_orbital": {"eV": -0.17, "percent_on_the_guest": 0}, "lowest_empty_orbital": {"eV": 8.0, "percent_on_the_guest": 23}}, "-2": {"is_settled": false, "nearest_atoms_Å": {"N": [2.04, 2.08, 2.11], "O": [2.29]}, "guest_off_its_site_Å": 0.56, "largest_move_of_a_host_atom_Å": 1.51, "the_cell's_moment_μB": 0, "highest_filled_orbital": {"eV": 2.08, "percent_on_the_guest": 29}, "lowest_empty_orbital": {"eV": 7.99, "percent_on_the_guest": 26}}, "-4": {"is_settled": false, "nearest_atoms_Å": {"N": [2.17, 2.24], "Si": [2.49, 2.89]}, "guest_off_its_site_Å": 1.5, "largest_move_of_a_host_atom_Å": 2.02, "the_cell's_moment_μB": 0, "highest_filled_orbital": {"eV": 4.19}, "lowest_empty_orbital": {"eV": 8.51, "percent_on_the_guest": 33}}}}}, "structure": {"host": {"relaxed_in": "r²SCAN", "relaxed_by": "our DFT code", "cell": {"a": 8.885, "b": 5.501, "c": 4.856}, "sites": [["Si", "8b", 0.1768, 0.1507, 0], ["O", "4a", 0, 0.2111, 0.0515], ["N", "8b", 0.2182, 0.1241, 0.6551]], "starting_structure": "a measured one from the Crystallography Open Database"}, "defect_in_r²SCAN": {"supercell_vectors_Å": [[8.885, -5.501, 0.0], [-8.885, -5.501, 0.0], [0.0, -5.501, -9.712]], "the_16_nearest_atoms_from_the_guest_by_charge_Å": {"+1, not settled": [["O", -1.79, 0.61, 0.46], ["N", 0.46, -0.23, -1.89], ["N", 1.29, 1.24, 0.83], ["N", 0.33, -1.78, 0.8], ["Si", 1.45, 1.01, -2.49], ["Si", 0.09, -1.78, 2.48], ["Si", 0.09, -1.78, -2.49], ["Si", 1.5, 1.01, 2.5], ["Si", 1.49, 2.72, 0.0], ["N", 1.05, 2.48, -1.66], ["Si", -3.17, -0.09, 0.03], ["Si", 1.32, -2.9, 0.0], ["N", 0.51, -0.25, 3.17], ["O", -1.48, -2.04, -2.13], ["N", 0.99, -3.01, -1.68], ["O", 3.01, 0.67, -2.16]], "0": [["O", -1.75, 0.64, 0.45], ["N", 0.5, -0.24, -1.89], ["N", 1.32, 1.23, 0.82], ["N", 0.35, -1.79, 0.8], ["Si", 0.11, -1.78, 2.48], ["Si", 0.13, -1.78, -2.49], ["Si", 1.48, 1.02, -2.48], ["Si", 1.53, 1.01, 2.48], ["Si", 1.52, 2.72, 0.0], ["Si", -3.18, -0.01, 0.07], ["N", 1.07, 2.49, -1.66], ["Si", 1.38, -2.88, 0.0], ["N", 0.54, -0.24, 3.16], ["O", -1.44, -2.03, -2.14], ["N", 1.02, -3.02, -1.68], ["O", -1.46, -2.02, 2.82]], "-2": [["N", 1.54, 1.08, 0.87], ["N", 1.01, -0.4, -1.79], ["N", 0.77, -1.81, 0.84], ["O", -1.51, -0.28, 1.72], ["Si", -2.52, -0.21, 0.28], ["Si", 0.58, -1.88, -2.41], ["Si", 1.85, 2.53, 0.07], ["Si", 1.89, 0.86, -2.4], ["Si", 0.51, -1.87, 2.51], ["O", -1.0, -2.17, -2.11], ["N", 1.45, 2.36, -1.61], ["Si", 1.89, 0.88, 2.51], ["N", -2.99, -0.35, -1.5], ["Si", 1.77, -2.94, 0.08], ["N", 0.98, -0.38, 3.27], ["N", -3.02, -1.78, 0.84]]}}}, "notes": {"on all the methods": ["Charges from +2 to −4 were calculated, in a supercell of 80 atoms whose images lie 10.4 Å apart. There, at one mean-value k-point, away from Γ, VASP relaxed 99 defect structures with PBEsol, and then, with r²SCAN, the best at each charge that the defect held. A relaxation stops, often at its first step in the second functional, once it is predicted to gain under 4 meV more in the first or 8 meV in the second (16 after its first step), and that gain is counted. One that runs out of steps may have up to 50 meV left. The size correction (after Kumagai and Oba) uses a static permittivity of 5.4 to 6.5 by axis. Of the structures in PBEsol, 44 began from random distortions, at charges of 0, −1, −2, −3 and −4. Where PBEsol left other forms near the best there, the lowest few were relaxed in r²SCAN too. Last, ten in PBEsol began from the best structure of a nearby charge. That stage found no clearly lower state that is counted. Since the first supercell's size can decide between close structures, one more of them, at a charge of −3, was relaxed in r²SCAN in a larger one too. No clearly lower state came of that.", "An electron that might trap itself beside it wasn't sought.", "Every value leaves out spin–orbit coupling, which in r²SCAN hardly changes the host's gap.", "The host was relaxed with its symmetry kept. On a coarser k-mesh that both codes took, VASP's gap with the supercell's PAW files differs from our DFT code's in HSE06 by +0.005 eV (+0.1%), and in DD-RSH-CAM by +0.015 eV (+0.2%).", "DD-RSH-CAM's share of exact exchange comes from the electronic permittivity in r²SCAN, and wasn't made self-consistent. Fitted to the screening in the random-phase approximation on r²SCAN's bands, its inverse range is 1.41 Å⁻¹.", "The search can still miss a lower structure. In 91 settled defects of a random sample, twelve further random starting structures at each charge that they held lowered the least energy at some Fermi level by over 0.1 eV in 11, in r²SCAN's first supercell. The median of those falls was 0.4 eV (17% of the gap), and the largest 1.9 eV. Counting unstable charges too, 27 of 424 states fell by over 0.1 eV. This record's values include no such further random structures.", "To scale any error here, 0.1 eV is 1.5% of this crystal's gap in HSE06. The tests and other runs of ours that the methods' notes cite mostly used earlier builds of the programs."], "on r²SCAN": ["Aligned by the mean electrostatic potential, HSE06's valence-band top lies 0.72 eV below r²SCAN's, and its conduction-band bottom 0.27 eV above r²SCAN's, whose gap is 5.63 eV with the supercell's settings. Unless it is said below, a deep level stays put while those edges move, so its depth changes by that edge's shift.", "With r²SCAN, VASP also relaxed the states that are stable or nearly so in a larger supercell, of 160 atoms whose images lie 13.2 Å apart, and corrected them likewise. That changed their energies by −0.08 eV at +1 with the hole trapped, −0.07 eV at 0, −0.01 eV at −1, −0.02 eV at −2, +0.13 eV at −3 and +0.17 eV at −4. The results include those changes, while the structures and the relaxation that follows a capture are the first cell's. Any other charge takes the change of the nearest one that was repeated without a trapped carrier. Counting from the valence-band top, the first cell alone gave (+1/0) at 0.40 eV; (0/−2) at 4.72 eV; (−2/−3) at 6.58 eV. Not all of that is settled.", "The level (0/−2) takes more than one electron at once (negative U), and there the charge −1 lies 0.28 eV higher.", "At a charge of 0, it has 1 O at 1.91 Å and 3 N at 1.98 Å, where Si had 1 O at 1.62 Å and 3 N at 1.72 Å. At a charge of −2, it has 3 N at 2.07 to 2.14 Å and 1 O at 2.31 Å, where Si had 1 O at 1.62 Å and 3 N at 1.72 Å, and lies 0.6 Å off the site, and one O atom has moved 1.5 Å away from the defect's site. At a charge of +1 the defect has the localised hole. 65% of its orbital is on one N, with 8% on one O nearby. The N's 3 bonds to Si, of 1.72 Å, lengthen by 0.07 Å.", "At a charge of −4 it or the atoms near it can rearrange, but the best such structure that was found misses being stable by 0.18 eV where it comes nearest: it has 2 N at 2.18 to 2.27 Å and 1 Si at 2.49 Å, where Si had 1 O at 1.62 Å and 3 N at 1.72 Å (of which 1 O is now 2.95 Å away and 1 N is now 3.11 Å away), and lies 1.5 Å off the site, and one O atom has moved 2.0 Å away from the defect's site.", "At a charge of −2 the defect can capture a hole from the valence-band top, which frees 4.47 eV. The atoms then move, by 5.9 amu^½ Å in mass-weighted distance, and give 1.88 eV to phonons, so the emission peaks at 2.58 eV. Of that relaxation, 0.16 eV is the correction for the cell's size, mostly for the ions' polarisation beyond it. The motion and its forces are only those within the cell. By the forces that set off that motion, the phonons' mean energy is 47 meV, and so the Huang–Rhys factor is 40. That makes the band 0.70 eV wide at half its height in the cold, and 0.82 eV at 300 K. The two states' parabolas cross 0.89 eV up, which is the classical barrier to capture without light. Any error in HSE06's gap passes into these energies. This capture is at the level (−1/−2), 4.47 eV above the valence-band top and 2.15 eV below the conduction-band bottom. That isn't among the levels above, since the state at a charge of −1 misses being stable by 0.28 eV where it comes nearest. In that state, with one unpaired electron and 69% of the atoms' spin on one Sn and one O, it has 1 O at 2.05 Å and 3 N at 2.06 to 2.11 Å, where Si had 1 O at 1.62 Å and 3 N at 1.72 Å, and lies 0.4 Å off the site, and one O atom has moved 0.9 Å away from the defect's site. Stiff modes rule the phonons' mean energy, so the Huang–Rhys factor is a lower bound. The hole is taken from its band's edge, though by this method it first traps itself in this crystal, by 0.26 eV, which would lower the zero-phonon line by as much. In our tests of an earlier version of this method in GaN, emission peaks were 0.15 to 0.9 eV too low, or 4 to 26% of its gap.", "A hole traps itself beside it by 0.41 eV, and in the perfect crystal by 0.26 eV, so the defect hardly binds it, and the energy and levels at a charge of +1 aren't counted.", "These numbers aren't settled, and are only for information. With the Fermi level at the valence-band top, the formation energy came out at 5.57 eV at a charge of +2 and 2.55 eV at +1. A localised carrier's energy is from an orbital of the distorted cell without it, and moves with its band edge from r²SCAN to HSE06. Counted from the valence-band top, the runs put the level (+1/0) at 0.41 eV.", "N₂ and O₂ are taken as no richer than at 1000 K and 1 bar, and all else is at 0 K. With the Fermi level less than 0.39 eV below the conduction-band bottom its energy is below zero, so it would form until it had pushed the Fermi level back.", "The supercell's shape and volume were held, and the strain around this Sn reaches its images, so the formation energies may be too high or too low.", "The size correction reaches 3.7 eV in the first supercell, so the energy at a charge of −3 and −4 is less sure. HSE06 often makes so wide a gap too narrow, by a few tenths of an eV or, in the widest, by over 2 eV, so levels may lie further from one edge or both than is given, and one just inside the true gap may be missed. The edges' error also passes into the formation energies of charged states, and of those with a shallow or localised carrier.", "The chemical potentials rest on energies at 0 K in r²SCAN, by our DFT code, of the elements, the host and any competing phases, each relaxed within its symmetry and searched for lower magnetic states in small cells. Those phases were picked from lists of known and predicted crystals by earlier calculations and learned potentials' estimates, so one may have been missed. Unmeasured cells that seem to be only the host with a little of the guest weren't counted.", "Only the nearest neighbours are listed, so longer bonds may be left out."], "on HSE06": ["Our DFT code then relaxed the perfect cell and eight of the defect's structures in HSE06, on the same lattice. The perfect cell's atoms hardly moved. The valence-band top and the gap of 6.60 eV are HSE06's by our DFT code for the crystal's own cell, whose atoms were relaxed likewise, but on a k-mesh and with its symmetry kept. That narrowed the gap by 0.02 eV.", "At each structure's end our DFT code searched for a lower electronic state, with the net spin free. The atoms were held in that search, so it can miss a state that is lower only once they have moved. For the states that count it found none more than 0.03 eV lower.", "With r²SCAN, VASP also relaxed the states that are stable or nearly so in a larger supercell, of 160 atoms whose images lie 13.2 Å apart, and corrected them likewise. That changed their energies by −0.08 eV at +1, −0.07 eV at 0, −0.01 eV at −1, −0.02 eV at −2, +0.13 eV at −3 and +0.17 eV at −4. HSE06 wasn't run in that cell, and its energies at those charges are given the same changes. Any other charge takes the change of the nearest one that was repeated without a trapped carrier. Where its own hole is spread and not trapped, that state takes the change of the one without it.", "Its levels in HSE06 aren't settled, since the study in r²SCAN, with self-interaction taken out, traps a hole on it, and the hybrid binds it less than that study does, and by under 0.6 eV if at all, starting from a structure from that study.", "Counting from the valence-band top, the study from r²SCAN's energies, in HSE06's gap of 6.62 eV on r²SCAN's structure, has (+1/0) at 0.41 eV; (0/−2) at 4.74 eV. That study's energy at a charge of +1 isn't plain r²SCAN's, whose self-interaction tends to spread a carrier. The trapped hole's energy is taken from its orbital, as calculated in the same structure without that carrier. Not all of that study's levels are settled.", "These further numbers aren't settled. By HSE06's own states, at +2, +1, 0, −1, −2, −3 and −4, (+1/0) lies 0.15 eV inside the valence band, and (0/−2) lies 1.87 eV below the conduction-band bottom."], "on DD-RSH-CAM": ["Our DFT code then relaxed the perfect cell and eight of the defect's structures in DD-RSH-CAM, on the same lattice. The perfect cell's atoms moved by up to 0.09 Å, which gained 0.27 eV, and the defect's structures were given the same moves beforehand. The valence-band top and the gap of 8.13 eV are DD-RSH-CAM's by our DFT code for the crystal's own cell, whose atoms were relaxed likewise, but on a k-mesh and with its symmetry kept. That narrowed the gap by 0.09 eV. DD-RSH-CAM's share of exact exchange falls from 100% at short range to 31% at long range, which is the inverse of the crystal's electronic permittivity, and is half way between at 0.3 Å.", "The study in r²SCAN has these doubts. A hole traps itself beside it by 0.41 eV, and in the perfect crystal by 0.26 eV, so the defect hardly binds it, and the energy and levels at a charge of +1 aren't counted. The hybrid started only from its structures, so a level beside a charge of +1 isn't settled here either.", "At each structure's end our DFT code searched for a lower electronic state, with the net spin free. The atoms were held in that search, so it can miss a state that is lower only once they have moved. For the states that count it found none more than 0.03 eV lower.", "With r²SCAN, VASP also relaxed the states that are stable or nearly so in a larger supercell, of 160 atoms whose images lie 13.2 Å apart, and corrected them likewise. That changed their energies by −0.08 eV at +1, −0.07 eV at 0, −0.01 eV at −1, −0.02 eV at −2, +0.13 eV at −3 and +0.17 eV at −4. DD-RSH-CAM wasn't run in that cell, and its energies at those charges are given the same changes. Any other charge takes the change of the nearest one that was repeated without a trapped carrier. Where its own hole is spread and not trapped, that state takes the change of the one without it.", "As the Fermi level rises through the gap, the defect's charge seems to go from +1 to 0, then −2, then −4. (+1/0) isn't settled, and came out 0.89 eV above the valence-band top and 7.24 eV below the conduction-band bottom. (0/−2) lies 5.88 eV above the valence-band top and 2.24 eV below the conduction-band bottom. It takes more than one electron at once (negative U), and there the charge −1 lies 0.38 eV higher. (−2/−4) lies 7.86 eV above the valence-band top and 0.27 eV below the conduction-band bottom. It takes more than one electron at once (negative U), and there the charge −3 lies 0.12 eV higher.", "Counting from the valence-band top, the study from r²SCAN's energies, in HSE06's gap of 6.6 eV, has (+1/0) at 0.41 eV; (0/−2) at 4.74 eV. That puts (+1/0) 6.21 eV and (0/−2) 1.87 eV below HSE06's conduction-band bottom. That study's energy at a charge of +1 isn't plain r²SCAN's, whose self-interaction tends to spread a carrier. The trapped hole's energy is taken from its orbital, as calculated in the same structure without that carrier. Not all of that study's levels are settled.", "At a charge of 0, it has 1 O at 1.89 Å and 3 N at 1.96 Å, where Si had 1 O at 1.61 Å and 3 N at 1.72 Å. At a charge of +1, with one unpaired electron and 74% of the atoms' spin on one N, it has 1 O at 1.92 Å and 3 N at 1.96 Å, where Si had 1 O at 1.61 Å and 3 N at 1.72 Å. At a charge of −2, it has 3 N at 2.04 to 2.11 Å and 1 O at 2.29 Å, where Si had 1 O at 1.61 Å and 3 N at 1.72 Å, and lies 0.6 Å off the site, and one O atom has moved 1.5 Å away from the defect's site. At a charge of −4, it has 2 N at 2.17 to 2.24 Å and 1 Si at 2.49 Å, where Si had 1 O at 1.61 Å and 3 N at 1.72 Å (of which 1 O is now 2.97 Å away and 1 N is now 3.12 Å away), and lies 1.5 Å off the site, and one O atom has moved 2.0 Å away from the defect's site.", "The defect's own relaxation in DD-RSH-CAM gained 0.07 eV at +2, 0.04 eV at +1, 0.04 eV at 0, 0.05 eV at −1, 0.08 eV at −2, 0.14 eV at −3 and 0.16 eV at −4. With self-interaction taken out, the study in r²SCAN traps a hole 0.41 eV from the valence-band top, at a charge of +1. Methods can differ by half an eV or more on such a carrier, even on one structure.", "The following capture's numbers are only for information, and aren't settled, since one of its two states isn't counted as stable. At a charge of −2 the defect can capture a hole from the valence-band top, which frees 5.50 eV. The atoms then move, by 5.5 amu^½ Å in mass-weighted distance, and give 2.18 eV to phonons, so the emission peaks at 3.32 eV. Of that relaxation, 0.15 eV is the correction for the cell's size, mostly for the ions' polarisation beyond it. The motion and its forces are only those within the cell. By the forces that set off that motion, the phonons' mean energy is 53 meV, and so the Huang–Rhys factor is 41. That makes the band 0.80 eV wide at half its height in the cold, and 0.91 eV at 300 K. The two states' parabolas cross 1.3 eV up, which is the classical barrier to capture without light. Any error in DD-RSH-CAM's gap passes into these energies. This capture is at the level (−1/−2), 5.50 eV above the valence-band top and 2.63 eV below the conduction-band bottom. That isn't among the levels above, since the state at a charge of −1 misses being stable by 0.38 eV where it comes nearest. In that state, with one unpaired electron and 45% of the atoms' spin on one Sn, it has 1 O at 2.00 Å and 3 N at 2.03 to 2.09 Å, where Si had 1 O at 1.61 Å and 3 N at 1.72 Å, and lies 0.4 Å off the site, and one O atom has moved 0.9 Å away from the defect's site.", "That near the conduction-band bottom, and at so high a charge, (−2/−4) may not lie in the gap at all, given the error of the correction for the cell's size.", "In the study in r²SCAN, the last electron at a charge of −4 is bound hardly more deeply, if at all, than one that traps itself in the perfect crystal, which gains perhaps 0.17 eV with its self-interaction avoided. So it may belong or pass to the host, and that charge may not be stable. In our tests on oxides of Zn, Cd or main-group metals, DD-RSH-CAM's gap was usually wider than the measured one, in nine of them by 0.7 eV on average. So this gap may be too wide, and levels may lie nearer one edge or both than is given.", "The search can miss holes that are trapped on separate anions, and the hybrid was given a further start for them only where its notes say so, on one choice of atoms. So a state with several holes may lie lower than any here, by some tenths of an eV or more, which would move or add levels on the valence band's side.", "Only the nearest neighbours are listed, so longer bonds may be left out."]}, "run_times": ["HSE06 single point, with a search for lower states, in our DFT code (80 atoms): 199 s on 8 vCPUs (AMD EPYC).", "HSE06 relaxation, with a search for lower states, in our DFT code, 9 runs (80 atoms): 94 to 1,073 s each on 8 vCPUs (AMD EPYC, Intel Xeon).", "HSE06 band edges of the host in our DFT code (10 atoms): 11 s on 16 vCPUs (AMD EPYC).", "HSE06 relaxation of the host's own cell in our DFT code (10 atoms): 100 s on 8 vCPUs (Intel Xeon).", "HSE06 band edges of the host in our DFT code (10 atoms): 27 s on 8 vCPUs (Intel Xeon).", "DD-RSH-CAM single point, with a search for lower states, in our DFT code (80 atoms): 254 s on 8 vCPUs (AMD EPYC).", "DD-RSH-CAM relaxation, with a search for lower states, in our DFT code, 9 runs (80 atoms): 207 to 1,522 s each on 8 vCPUs (AMD EPYC, Intel Xeon).", "DD-RSH-CAM band edges of the host in our DFT code (10 atoms): 16 s on 16 vCPUs (AMD EPYC).", "DD-RSH-CAM relaxation of the host's own cell in our DFT code (10 atoms): 52 s on 8 vCPUs (AMD EPYC).", "DD-RSH-CAM band edges of the host in our DFT code (10 atoms): 79 s on 8 vCPUs (Intel Xeon).", "DD-RSH-CAM single point, with a search for lower states, in our DFT code (80 atoms): 17 s on one H200.", "r²SCAN single point, with a search for lower states, in our DFT code, 4 runs (80 atoms): 31 to 37 s each on 8 vCPUs (AMD EPYC).", "r²SCAN single point of a reference in our DFT code, 2 runs (2 atoms): 3 s each on 8 vCPUs (AMD EPYC).", "G₀W₀ of the host in our DFT code (10 atoms): 10 s on 16 vCPUs (AMD EPYC).", "G₀W₀ of a doped supercell in our DFT code, 2 runs (80 atoms): 44 to 49 s each on 16 vCPUs (AMD EPYC)."]}